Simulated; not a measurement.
{"formula": "CsBeVO4", "space_group": "Pnma", "property": "refractive index and optical absorption", "method": {"name": "r²SCAN by independent particles, moved to HSE06's gap, without excitons, local fields, phonons or spin–orbit coupling", "program": "dft", "known_error": "In our tests on 54 crystals with direct gaps over 1.2 eV, it missed the refractive index measured below the gap by 3% on average, while Abbe numbers were about a quarter too high, and absorption near the edge was often only half the measured."}, "notes": ["The onsets share the error of HSE06's gap. In our tests on 35 oxides of early transition metals to which it gave over 4 eV, HSE06's gap was always wider than the measured one, mostly an edge of absorption, by 1.0 eV on average.", "The remaining notes are on the crystal's structure and ground state.", "In a chromate or an alkali metal's vanadate, the gap in r²SCAN can be too wide, as four were by 15 to 23% in our tests."], "values": {"refractive_index_at_long_wavelengths": 1.84, "electronic_permittivity": 3.38, "refractive_index_at_589_nm": 1.88, "refractive_index_at_589_nm_by_polarisation": {"along a": 1.88, "along b": 1.87, "along c": 1.88}, "birefringence_at_long_wavelengths": 0.012, "birefringence_at_589_nm": 0.012, "abbe_number": 29, "onset_of_direct_absorption_at_1_per_μm_eV": 4.87, "onset_above_band_gap_eV": 0.03, "onset_of_direct_absorption_at_10_per_μm_eV": 5.1, "direct_absorption_at_589_nm_per_μm": 0, "efficiency_of_an_ideal_solar_cell_0.5_μm_thick_by_direct_absorption_percent": 0.0}, "structure": {"cell": {"a": 8.648, "b": 5.426, "c": 9.451}, "sites": [["Cs", "4c", 0.0119, 0.25, 0.2065], ["Be", "4c", 0.3095, 0.25, 0.9116], ["V", "4c", 0.1926, 0.25, 0.5766], ["O", "4c", 0.2629, 0.25, 0.7451], ["O", "4c", 0.4981, 0.25, 0.921], ["O", "8d", 0.2406, 0.0058, 0.989]], "relaxed_in": "r²SCAN", "starting_structure": "a guess, made by putting other elements into another crystal's structure, and relaxing or resizing it with learned potentials"}, "ground_state": {"method": "r²SCAN", "program": "dft", "energy_above_hull_meV_per_atom": 0, "magnetic_order": "none"}, "notes_on_the_results": {"notes": ["Every transition is moved up by 1.18 eV, which makes the least direct gap 4.84 eV, as in HSE06. That is also its band gap.", "The transition across r²SCAN's least direct gap, at Γ, is weak: its Kane energy 2|p|²/m is 0.59 eV, as a mean over polarisations (0.00 along a, 0.00 along b and 1.8 along c). That is summed over the 2 transitions within about 0.03 eV of the lowest. The first transition at that point whose mean Kane energy is 1 eV or more lies 0.84 eV higher.", "Some polarisation reaches 1 per μm at 4.84 eV, and at 5.19 eV all of them do, a spread of 0.34 eV. By axis, it is first reached at 5.19 eV along a, 4.95 eV along b and 4.84 eV along c.", "Up to 12 eV, the mean ε₂, smoothed by 0.1 eV, has peaks of 3.9 at 5.8 eV, 4.6 at 7.1 eV, 2.8 at 9.0 eV and 3.8 at 10.2 eV.", "The remaining notes are on the crystal's structure and ground state.", "The crystal's relaxation began in space group Pna2_1 with 28 atoms in the primitive cell, and ended within 0.03 Å of the higher symmetry of space group Pnma."]}, "run_times": {"this_property": ["HSE06 single point with band energies (28 atoms, 18 k-points, bands at 6 k-points): 21 s on 16 vCPUs (AMD EPYC).", "r²SCAN single point with independent-particle optics (28 atoms, 54 k-points, 207 bands, k·p interpolation between the k-points): 93 s on 4 vCPUs (AMD EPYC).", "r²SCAN single point with independent-particle optics (28 atoms, 54 k-points, 1 k-point for the optics, 71 empty bands): 35 s on 4 vCPUs (AMD EPYC).", "Together these used 14 vCPU-minutes."]}}